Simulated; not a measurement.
{"material": "ZnO with Ca on 8.33% of the cation sites, as a (0001) film at +1% biaxial strain", "wanted": "its permittivity, stiffness and piezoelectric constants", "series": ["ZnO with 4 X on cation sites, in a cell of 48 formula units, as a film at +1% strain: the element X changes", "ZnO with 4 Ca on cation sites, in a cell of 48 formula units, as a film: the strain changes", "ZnO with n Ca on cation sites, in a cell of 48 formula units, as a film at +1% strain: the number n changes"], "method": "Plane-wave PAW DFT in our DFT code, at 0 K, in a neutral periodic cell of 48 formula units, Zn44Ca4O48, with a smooth cutoff centred at 570 eV (510 in HSE06). Structures were searched with the learned potential PET-MAD, and relaxed on the forces of r²SCAN+rVV10. The cations are in one fixed quasi-random arrangement. The film is a bulk cell with no surfaces, whose plane is held at this strain from the same composition's stress-free wurtzite phase (positive is tensile). Its height is free. Values in r²SCAN, PBEsol and LDA are each relaxed again in that functional, on its own lattice. Gaps are between the last filled and the first empty level on four k-points that include Γ, after a search for lower electronic states, and HSE06's are on the r²SCAN+rVV10 structures. Optical permittivities and Born charges are by perturbation theory, on k-points that our DFT code refines. The ions' harmonic response, the stiffness and the Berry phases are by finite differences on a shifted 2×2×2 k-mesh.", "definitions": "Permittivities are relative and at fixed strain, stiffnesses are at fixed field, and piezoelectric constants are the proper ones. All are those of one domain, with no part from moving walls, hopping defects or a change of phase. Axis 3 is c, from a cation to the anion that it bonds along c, and the tensors are averaged about it. d33f = e33/C33 and e31f = e31 − e33·C13/C33 are a clamped film's, kt² = e33²/(e33² + ε₀·ε33·C33), and the sound speed is the longitudinal one at open circuit. Stiffnesses are the slopes of the stress in the strained state, and C13 is that of σ3. The effective polar frequency is that at which one vibration with all the Born charges' strength would give the ions' part of the permittivity. The shifts are means along axis 3, for a field or a strain along it, and linearity is tested only there. Coordinations are Hoppe's effective ones.", "known_errors": ["Mean errors of r²SCAN+rVV10 against measurements at room temperature, with marks that were set beforehand: undoped wurtzites' stiffness, 5% on 15 values (mark 10%); undoped wurtzites' piezoelectric constants, 17% on 6 values (mark 20%); undoped wurtzites' static permittivity, 8% on 5 values (mark 15%); d33 in wurtzite alloys other than AlScN, 57% on 4 values (mark 30%), which misses; their gain in d33, 37% on 6 changes with doping (mark 50%); wurtzites' optical permittivity, 12% on 11 values (mark 10%) and 37% on 5 changes with doping (mark 50%), which misses.", "For ZnO and its alloys alone, the sizes were off by these amounts: static permittivity +12 to +18% (2 values); constants e +9 to +43% (3 values); constants d +71 to +122% (2 values); stiffness −19 to +14% (5 values); optical permittivity +13 to +20% (7 values).", "Most alloys' measured values are films' or resonators', and laboratories differ by up to about half, so that error may not all be the method's. Strained films, GaN's piezoelectric constants and hosts other than AlN, GaN and ZnO weren't checked against measurements.", "Against denser k-meshes, in three alloys, the semilocal permittivities, stiffnesses and e33 moved by 0.2% at most, and the shears' e by under 2%.", "In 8 polar cells VASP, along our DFT code's patterns of shifts, differed on average by 12.6% in the ions' part of ε33, 1.2% in e33 and 0.3% in C33.", "In 12 nitride alloys, the standard deviation between two or three quasi-random arrangements was 0 to 8% in e33, 1 to 12% in d33f and 0 to 5% in ε33."], "phases": {"wurtzite": {"static_permittivity_33": {"r²SCAN+rVV10": 10.04, "r²SCAN": 10.15, "PBEsol": 11.09, "LDA": 10.41}, "static_permittivity_11": {"r²SCAN+rVV10": 8.71, "r²SCAN": 8.83, "PBEsol": 9.77, "LDA": 9.17}, "optical_permittivity_33": {"r²SCAN+rVV10": 4.25, "r²SCAN": 4.2, "PBEsol": 4.93, "LDA": 4.78}, "optical_permittivity_11": {"r²SCAN+rVV10": 4.23, "r²SCAN": 4.18, "PBEsol": 4.88, "LDA": 4.74}, "e33_C_per_m2": {"r²SCAN+rVV10": 1.69, "r²SCAN": 1.61, "PBEsol": 1.56, "LDA": 1.66}, "e31_C_per_m2": {"r²SCAN+rVV10": -0.6, "r²SCAN": -0.56, "PBEsol": -0.55, "LDA": -0.6}, "e15_C_per_m2": {"r²SCAN+rVV10": -0.45, "r²SCAN": -0.42, "PBEsol": -0.42, "LDA": -0.46}, "d33f_pm_per_V": {"r²SCAN+rVV10": 10.11, "r²SCAN": 9.64, "PBEsol": 9.46, "LDA": 9.25}, "e31f_C_per_m2": {"r²SCAN+rVV10": -1.71, "r²SCAN": -1.58, "PBEsol": -1.52, "LDA": -1.67}, "thickness_coupling_kt2_percent": {"r²SCAN+rVV10": 16.1, "r²SCAN": 14.7, "PBEsol": 13.1, "LDA": 14.3}, "C33_GPa": {"r²SCAN+rVV10": 167, "r²SCAN": 167, "PBEsol": 165, "LDA": 180}, "C11_GPa": {"r²SCAN+rVV10": 197, "r²SCAN": 195, "PBEsol": 189, "LDA": 207}, "C12_GPa": {"r²SCAN+rVV10": 126, "r²SCAN": 120, "PBEsol": 115, "LDA": 130}, "C13_GPa": {"r²SCAN+rVV10": 110, "r²SCAN": 106, "PBEsol": 103, "LDA": 116}, "C44_GPa": {"r²SCAN+rVV10": 38, "r²SCAN": 40, "PBEsol": 37, "LDA": 39}, "sound_speed_along_c_km_per_s": {"r²SCAN+rVV10": 6.06, "r²SCAN": 6.05, "PBEsol": 5.94, "LDA": 6.12}, "gap_eV": {"r²SCAN+rVV10": 1.46, "r²SCAN": 1.51, "PBEsol": 0.99, "LDA": 1.08, "HSE06": 2.79}, "lattice_constants_A": {"r²SCAN+rVV10": [3.304, 5.142], "r²SCAN": [3.314, 5.161], "PBEsol": [3.305, 5.168], "LDA": [3.263, 5.101]}, "what_explains_them_in_r²SCAN+rVV10": {"c_over_a": 1.556, "mean_u": 0.3898, "least_and_most_buckling_of_a_column_A": [0.43, 0.6], "volume_per_cation_site_A3": 24.3, "density_g_per_cm3": 5.416, "by_element": {"Zn": {"coordination": 4.0, "bond_A": 1.977, "bader_charge_e": 1.28, "born_charge_11_33_e": [2.08, 2.1], "shift_against_O_pm_per_MV_per_cm": 0.34, "shift_against_O_pm_per_percent_of_strain": 1.38}, "Ca": {"coordination": 4.1, "bond_A": 2.211, "bader_charge_e": 1.54, "born_charge_11_33_e": [2.26, 2.38], "shift_against_O_pm_per_MV_per_cm": 0.61, "shift_against_O_pm_per_percent_of_strain": 4.05}, "O": {"coordination": 3.9, "bond_A": 1.986, "bader_charge_e": -1.3, "born_charge_11_33_e": [-2.1, -2.13]}}, "mean_stress_in_the_plane_GPa": 1.8, "effective_polar_frequency_11_33_per_cm": [396, 353], "ions'_part_of_the_permittivity_33": {"linear": 5.8, "between fields of ±1 MV/cm": 5.8}, "with_the_ions_clamped": {"e33_C_per_m2": -0.61, "C33_GPa": 276}, "ions'_part_of_e33_C_per_m2": {"linear": 2.29, "between strains of ±0.5%": 2.29}}}}, "changes": {"from": "ZnO with Ca on 8.33% of the cation sites, as a (0001) film at 0% biaxial strain", "the wurtzite phase's static permittivity along c": {"r²SCAN+rVV10": 0.38, "r²SCAN": 0.37, "PBEsol": 0.38, "LDA": 0.37, "methods_agree_on_the_sign": "yes"}, "the wurtzite phase's e33, in C/m²": {"r²SCAN+rVV10": 0.19, "r²SCAN": 0.18, "PBEsol": 0.18, "LDA": 0.19, "methods_agree_on_the_sign": "yes"}, "the wurtzite phase's d33 with its plane clamped, in pm/V": {"r²SCAN+rVV10": 1.99, "r²SCAN": 1.9, "PBEsol": 1.93, "LDA": 1.9, "methods_agree_on_the_sign": "yes"}, "the wurtzite phase's thickness coupling kt², in %": {"r²SCAN+rVV10": 3.6, "r²SCAN": 3.3, "PBEsol": 3.2, "LDA": 3.5, "methods_agree_on_the_sign": "yes"}, "the wurtzite phase's C33, in GPa": {"r²SCAN+rVV10": -18, "r²SCAN": -18, "PBEsol": -19, "LDA": -20, "methods_agree_on_the_sign": "yes"}}, "r²SCAN+rVV10_structure_of_the_wurtzite_phase": {"cell_A": [[9.912, 0.0, 0.0], [0.0, 11.445, 0.0], [0.0, 0.0, 10.283]], "fractional_positions": {"Zn": "0.9995 0.0027 0.9989; 0.1656 0.2501 0.9965; 0.0024 0.1676 0.2529; 0.1572 0.4146 0.2446; 0.9935 0.9998 0.5021; 0.1603 0.2518 0.5040; 0.0000 0.1680 0.7491; 0.1649 0.4188 0.7554; 0.9985 0.5009 0.9989; 0.1651 0.7488 0.9976; 0.0026 0.6669 0.2520; 0.1587 0.9146 0.2439; 0.9922 0.4984 0.5028; 0.1581 0.7531 0.5021; 0.0004 0.6649 0.7482; 0.1637 0.9168 0.7565; 0.3326 0.9999 0.0071; 0.5008 0.2471 0.0042; 0.3291 0.1728 0.2473; 0.5066 0.4076 0.2537; 0.5060 0.2438 0.4975; 0.3307 0.1599 0.7545; 0.3327 0.5012 0.0150; 0.4956 0.7524 0.9915; 0.3297 0.6785 0.2485; 0.5031 0.9203 0.2453; 0.5063 0.7529 0.5088; 0.3279 0.6689 0.7513; 0.4998 0.9181 0.7538; 0.6685 0.0006 0.9989; 0.8343 0.2485 0.0010; 0.6704 0.1641 0.2498; 0.8369 0.4104 0.2508; 0.6738 0.9979 0.5013; 0.8330 0.2486 0.5005; 0.6694 0.1598 0.7506; 0.8387 0.4143 0.7520; 0.6683 0.4948 0.0005; 0.8402 0.7537 0.9968; 0.8388 0.9216 0.2503; 0.6771 0.5011 0.5051; 0.8343 0.7502 0.5046; 0.6720 0.6704 0.7567; 0.8365 0.9175 0.7504", "Ca": "0.3318 0.9987 0.4867; 0.4987 0.4131 0.7450; 0.3267 0.5046 0.4745; 0.6672 0.6690 0.2404", "O": "0.0004 0.0058 0.1904; 0.1638 0.2511 0.1887; 0.9983 0.1643 0.4462; 0.1408 0.4081 0.4345; 0.0010 0.0019 0.6955; 0.1683 0.2511 0.6984; 0.0000 0.1678 0.9416; 0.1684 0.4186 0.9501; 0.9956 0.5024 0.1914; 0.1630 0.7498 0.1892; 0.9973 0.6631 0.4457; 0.1433 0.9106 0.4345; 0.0005 0.4991 0.6955; 0.1631 0.7532 0.6954; 0.0008 0.6653 0.9406; 0.1666 0.9170 0.9498; 0.3300 0.0026 0.2046; 0.5018 0.2440 0.1963; 0.3301 0.1873 0.4382; 0.5197 0.4095 0.4500; 0.3305 0.9949 0.7038; 0.4996 0.2266 0.6888; 0.3332 0.1658 0.9483; 0.4960 0.4156 0.9612; 0.3345 0.5015 0.2150; 0.4835 0.7614 0.1813; 0.3334 0.6950 0.4401; 0.5214 0.9100 0.4361; 0.3162 0.5089 0.6906; 0.5006 0.7494 0.7034; 0.3312 0.6636 0.9456; 0.4996 0.9207 0.9464; 0.6706 0.9998 0.1911; 0.8360 0.2460 0.1936; 0.6714 0.1618 0.4426; 0.8330 0.4123 0.4431; 0.6685 0.9949 0.6947; 0.8320 0.2487 0.6944; 0.6673 0.1673 0.9440; 0.8350 0.4141 0.9444; 0.6696 0.4822 0.1910; 0.8531 0.7612 0.1873; 0.6684 0.6659 0.4569; 0.8343 0.9133 0.4431; 0.6848 0.5086 0.6972; 0.8365 0.7523 0.6978; 0.6685 0.6664 0.9546; 0.8345 0.9192 0.9424"}}, "run_times": ["one phase's search with PET-MAD, and its r²SCAN+rVV10 relaxations in our DFT code, 2 runs (96 atoms): 113 to 169 s each on 4 vCPUs (AMD EPYC).", "one phase's r²SCAN+rVV10 relaxations in our DFT code as a clamped film, with starts and steps from PET-MAD (96 atoms): 117 s on 8 vCPUs (AMD EPYC).", "r²SCAN+rVV10 relaxations and responses to fields and strains, for 1 phase, in our DFT code (96 atoms): 111 s on one H100.", "the phases relaxed again in r²SCAN, in our DFT code, with steps from PET-MAD (96 atoms): 90 s on 8 vCPUs (AMD EPYC).", "r²SCAN relaxations and responses to fields and strains, for 1 phase, in our DFT code (96 atoms): 75 s on one H100.", "the phases relaxed again in PBEsol, in our DFT code, with steps from PET-MAD (96 atoms): 77 s on 8 vCPUs (AMD EPYC).", "PBEsol relaxations and responses to fields and strains, for 1 phase, in our DFT code (96 atoms): 71 s on one H100.", "the phases relaxed again in LDA, in our DFT code, with steps from PET-MAD (96 atoms): 95 s on 8 vCPUs (Intel Xeon).", "LDA relaxations and responses to fields and strains, for 1 phase, in our DFT code (96 atoms): 60 s on one H100.", "HSE06 single points in our DFT code, with a search for lower electronic states (96 atoms): 12 s on one H100."]}